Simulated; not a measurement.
{"formula": "K3Bi3MnSe8", "space_group": "R-3m", "property": "orbital make-up of the electronic states", "method": {"name": "r²SCAN+rVV10, with Löwdin's projections of the states", "program": "our DFT code", "known_error": "In our tests on 61 crystals, our DFT code and VASP agreed within 0.05 eV on a centre and 1 point on a share nine times in ten, but another choice of orbitals often changes a share by 10 to 60% of itself, and typically moves a centre by 0.1 eV, or by 0.3 for an early metal's d and 0.7 for a metal's p."}, "notes": ["Our DFT code projects the states on free atoms' orbitals, made orthogonal by Löwdin's method, and our own script averages over energy, so counts and shares are approximate.", "A shell's centre is the mean energy of the middle 80% of its filled states, over all its element's atoms, and its marks are the means around their 10% and 90% points. Its count includes its share of the bonds, so a formally empty shell has one too.", "Energies are from the valence-band top, and states are counted down to −12 eV, or −17 for K 3p, Bi 6s, Bi 6p and Se 4p. A shell may have gaps between its marks, so its centre is a mean and needn't be a level. Weight in a distant band can pull a mark far out, and the centre too.", "The shares of the highest filled and the lowest empty state are means over any states that are degenerate with them. Those within 0.3 eV can differ, since a flatter band nearby can outweigh that state.", "The rest of the states lies in shells that aren't named, such as most elements' outer s, or in no orbital, as between the atoms. Most metals' empty p shells aren't projected on, so their neighbours' counts and shares take in part of that weight.", "These states are calculated without spin–orbit coupling, which would split Bi 6p and Se 4p.", "The remaining notes are on the crystal's structure and ground state.", "Without spin–orbit coupling, the gap in r²SCAN+rVV10 of a compound of Pb, Bi or Po can be far wider than the real one, as it is in PbTe and Bi₂Te₃.", "r²SCAN+rVV10 can choose the wrong magnetic order, or give one to a crystal that really has none."], "caution": "The crystal's structure or ground state is in some doubt; see the notes after the results.", "structure": {"cell": {"a": 8.244, "c": 23.314}, "sites": [["K", "9d", 0.5, 0, 0.5], ["Bi", "9e", 0.5, 0, 0], ["Mn", "3a", 0, 0, 0], ["Se", "6c", 0, 0, 0.2604], ["Se", "18h", 0.1459, 0.8541, 0.0638]], "relaxed_in": "r²SCAN+rVV10", "starting_structure": "a calculated one from the Alexandria database"}, "values": {"filled_shells": {"K 3p": {"electrons_per_atom": 6.0, "centre_eV": -13.62, "lower_mark_eV": -13.8, "upper_mark_eV": -13.3}, "Bi 6s": {"electrons_per_atom": 2.0, "centre_eV": -9.97, "lower_mark_eV": -13.3, "upper_mark_eV": -3.2}, "Bi 6p": {"electrons_per_atom": 2.3, "centre_eV": null, "lower_mark_eV": null, "upper_mark_eV": -1.8}, "Mn 3d": {"electrons_per_atom": 5.3, "centre_eV": -3.23, "lower_mark_eV": -4.2, "upper_mark_eV": -1.8}, "Se 4p": {"electrons_per_atom": 4.7, "centre_eV": -2.01, "lower_mark_eV": -4.1, "upper_mark_eV": -0.5}}, "shares_within_0.3_eV_of_the_valence_band_top_percent": {"Se 4p": 84, "Bi 6s": 11, "Mn 3d": 2, "Bi 6p": 1, "the rest": 2}, "shares_within_0.3_eV_of_the_conduction_band_bottom_percent": {"Se 4p": 64, "Mn 3d": 26, "Bi 6p": 4, "the rest": 6}, "shares_of_the_highest_filled_state_percent": {"Se 4p": 86, "Bi 6s": 11, "Mn 3d": 1, "Bi 6p": 1, "the rest": 2}, "shares_of_the_lowest_empty_state_percent": {"Se 4p": 61, "Mn 3d": 28, "Bi 6p": 4, "the rest": 7}}, "ground_state": {"method": "r²SCAN+rVV10", "program": "our DFT code", "energy_above_hull_meV_per_atom": 72, "magnetic_order": "antiferromagnetic"}, "notes_on_the_results": {"notes": ["Part of Bi 6p lies far down, among the s bands, which pull its lower mark down to −10.7 eV, and can pull its centre too, which comes out at −3.78 eV, so neither is given as a value.", "The highest energy at which K 3p holds most of the states is −13.29 eV, with no empty range between that and the next filled states.", "The remaining notes are on the crystal's structure and ground state.", "A non-collinear magnetic order, of which none was calculated, is likely to be lower.", "The ground state's band edges weren't searched for again with spin–orbit coupling, so its gap with that may be too wide."]}, "run_times": {"this_property": ["Our DFT code, r²SCAN+rVV10 single point with density of states (30 atoms, 48 k-points, 256-point k-mesh for the density of states, spin-polarised): 2.8 min on 16 vCPUs (AMD EPYC)."]}}